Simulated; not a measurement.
{"formula": "Ag2Pd3Te8", "space_group": "C2/m", "property": "orbital make-up of the electronic states", "method": {"name": "r²SCAN+rVV10, with Löwdin's projections of the states", "program": "our DFT code", "known_error": "In our tests on 61 crystals, our DFT code and VASP agreed within 0.05 eV on a centre and 1 point on a share nine times in ten, but another choice of orbitals often changes a share by 10 to 60% of itself, and typically moves a centre by 0.1 eV, or by 0.3 for an early metal's d and 0.7 for a metal's p."}, "notes": ["Our DFT code projects the states on free atoms' orbitals, made orthogonal by Löwdin's method, and our own script averages over energy, so counts and shares are approximate.", "A shell's centre is the mean energy of the middle 80% of its filled states, over all its element's atoms, and its marks are the means around their 10% and 90% points. Its count includes its share of the bonds, so a formally empty shell has one too.", "Energies are from the Fermi level, and states are counted down to −12 eV, or −17 for Te 5s and Te 5p. A shell may have gaps between its marks, so its centre is a mean and needn't be a level. Weight in a distant band can pull a mark far out, and the centre too.", "Densities of states are of both spins, and are converged to about 5%, except beside narrow peaks and in dips. Those at the Fermi level are averaged over about 0.1 eV, so beside a steep edge they take in its tail.", "The rest of the states lies in shells that aren't named, such as most elements' outer s, or in no orbital, as between the atoms. Most metals' empty p shells aren't projected on, so their neighbours' counts and shares take in part of that weight.", "These states are calculated without spin–orbit coupling, which would split Te 5p."], "structure": {"cell": {"a": 11.136, "b": 8.065, "c": 7.589, "beta": 97.82}, "sites": [["Ag", "4i", 0.3086, 0, 0.9471], ["Pd", "2a", 0, 0, 0], ["Pd", "4h", 0, 0.2429, 0.5], ["Te", "4i", 0.134, 0, 0.366], ["Te", "4i", 0.37, 0, 0.5994], ["Te", "8j", 0.1178, 0.2311, 0.838]], "relaxed_in": "r²SCAN+rVV10", "starting_structure": "a calculated one from the Alexandria database"}, "values": {"filled_shells": {"Ag 4d": {"electrons_per_atom": 9.8, "centre_eV": -4.82, "lower_mark_eV": -5.7, "upper_mark_eV": -3.4}, "Pd 4d": {"electrons_per_atom": 9.1, "centre_eV": -3.75, "lower_mark_eV": -5.3, "upper_mark_eV": -2.1}, "Te 5s": {"electrons_per_atom": 1.9, "centre_eV": -11.7, "lower_mark_eV": -12.9, "upper_mark_eV": -6.9}, "Te 5p": {"electrons_per_atom": 4.2, "centre_eV": -3.36, "lower_mark_eV": -5.8, "upper_mark_eV": -0.8}}, "states_at_the_fermi_level_per_eV_per_atom": 0.43, "mean_states_per_eV_per_atom_in_ranges_from_the_fermi_level": {"−1.5 to 0 eV": 0.49, "−0.3 to 0 eV": 0.38, "0 to 0.3 eV": 0.54, "0 to 1.5 eV": 0.56}, "shares_at_the_fermi_level_percent": {"Te 5p": 71, "Pd 4d": 17, "Ag 4d": 4, "Te 5s": 4, "the rest": 4}, "states_at_the_fermi_level_per_eV_per_atom_of_its_element": {"Ag 4d": 0.11, "Pd 4d": 0.32, "Te 5s": 0.027, "Te 5p": 0.5}}, "ground_state": {"method": "r²SCAN+rVV10", "program": "our DFT code", "energy_above_hull_meV_per_atom": 70, "magnetic_order": "none"}, "notes_on_the_results": {"notes": ["Within 1.5 eV of the Fermi level the density of states, per eV and atom and averaged over about 0.1 eV, is highest (0.66) at −1.00 eV. Within 1.5 eV of the Fermi level it is lowest (0.35) at −0.25 eV."]}, "run_times": {"this_property": ["Our DFT code, r²SCAN+rVV10 single point with density of states (13 atoms, 180 k-points, 900-point k-mesh for the density of states): 2.9 min on 16 vCPUs (Intel Xeon)."]}}